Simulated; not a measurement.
{"material": "amorphous SiO₂/largely crystalline HfO₂ with an oxide layer of 75% Al and 25% Sr", "family": "dipole layers between amorphous silica and largely crystalline hafnia", "design": {"dopant": "Al", "codopant": "Sr", "share": 25}, "added_cations_1e14_per_cm2": {"Al": 5.44, "Sr": 1.81}, "method": "Learned potentials made this structure. NEP89 quenched the two films, and PET-MAD relaxed them, and then, with every mass set to 25 u, melted the middle of the stack at 5000 K, held it at 3200 K for 4.5 ps, cooled it to 1400 K in 9 ps and then to 100 K, and relaxed it. r²SCAN at 500 eV (PAW, Γ point, dipole correction) then relaxed it for up to 12 steps, towards 0.12 eV/Å. Atoms tagged 0 stayed where the potentials put them, and those tagged 2 moved as one body. The undoped stacks' and crystalline oxides' values were calculated beforehand in the DFT code, with the same PAW files. A threshold shift is the vacuum step of a blank, which is the same stack with a layer of HfO₂, less this stack's.", "check_against_measurements": "This method missed its check: for six elements, differences between mean shifts were 0.32 V off, where 0.25 was allowed and predicting no change gives 0.44. That supports a large change's direction, and not its size. The other quantities are unchecked. Measured with Al alone, in other stacks: +40 mV for each 10¹⁴/cm² (Suarez-Segovia et al., IEEE Electron Device Letters), and +0.12 V for 0.56 nm of its oxide (Zheng et al., IEEE Transactions on Electron Devices, 2022). Measured with Sr alone, in other stacks: the most negative of five caps of unknown dose (Kirsch et al., Applied Physics Letters, 2008), whose shifts were 0.25 to 0.6 V in size (Sivasubramani et al., VLSI Symposium 2007).", "limits": "There is no silicon channel, gate metal or fixed charge, and the layer was put at the interface by hand. The potentials have no explicit long-range electrostatics. PET-MAD's energies favour large dipoles more than r²SCAN's do, so it probably exaggerates differences between layers. The slab's free faces can set its gap. The melt's height is fixed by an assumed volume for each oxide, which the added thickness mostly repeats.", "note": "This is one small glass. Its step scatters from glass to glass by 0.6 to 1.2 V, depending on the layer, so only the mean of many is a prediction. A state's shares are as the DFT code divides it among the atoms, and another division would give other shares.", "zero_of_the_shifts": "The blank only adds HfO₂ to HfO₂, which should shift nothing, yet its vacuum step lies 0.26 ± 0.05 V from that of the stack with no layer, for an unknown cause. So the zero of these shifts is unsure by about that much, and those from the blank were mostly more negative than the measured ones. This layer's mean shift is negative from the blank and positive from the stack with no layer, so the calculation doesn't show which way it moves a threshold.", "threshold_shift_of_all_cells_V": {"mean": -0.218, "standard_error": 0.081, "cells": 128, "mean_from_the_stack_with_no_layer": 0.046}, "r2SCAN": {"vacuum_step_hafnia_less_silica_eV": -1.816, "slab_gap_eV": 3.729, "highest_filled_state_shares": {"O": 0.95, "Si": 0.01, "Hf": 0.02, "Al": 0.01, "Sr": 0.01}, "lowest_empty_state_shares": {"O": 0.4, "Si": 0.0, "Hf": 0.59, "Al": 0.0, "Sr": 0.0}, "threshold_shift_V": 0.176, "largest_force_left_eV_per_angstrom": 0.069, "dopants": {"Al": {"effective_coordination_number": 4.01, "oxygen_bond_angstrom": 1.768, "share_of_its_oxygens_on_Si": 0.57, "share_of_its_oxygens_on_Hf": 0.39}, "Sr": {"effective_coordination_number": 4.7, "oxygen_bond_angstrom": 2.555, "share_of_its_oxygens_on_Si": 0.45, "share_of_its_oxygens_on_Hf": 0.64}}, "Si_O_Si_bridges": 41, "oxygens_on_one_Si": 14, "O_O_bonds": 0}, "HSE06_on_that_structure": {"vacuum_step_hafnia_less_silica_eV": -1.944, "slab_gap_eV": 4.784}, "structure_from_the_learned_potentials": {"cell_angstrom": [10.5, 10.5, 29.0], "elements": "O O Si O Si O Si O O O O Si O Si O O Si O O O O O O Si O O O O Si O O O Si Si Si O O Si O O Si O Si O O Si Si O O Si O Si Si O Si Si O O O O O O O O O O O Si O O Si Si O O Hf Hf O O O Hf Hf O O O O Hf Hf O Hf O Hf Hf O O O O O O O Hf Hf O O O O O O O O O Hf Hf O O O Hf Hf O O Hf O Hf O O O O Hf O Hf Hf O Hf Hf O O O O O Hf O Hf O O O O O O O O Al O Al O O Sr Sr Al Al O Al O O Al", "tags": "0000110011101101010100000011000010000101101100111010111101000110010010101112212211121221222121112122111121111221121212222122211122211222121212211111111111111111111", "positions_angstrom": [[2.664, 7.051, 7.696], [5.564, 3.476, 8.167], [6.219, 0.589, 7.197], [2.446, 10.055, 9.107], [3.992, 4.413, 11.862], [5.936, 0.823, 10.65], [6.163, 3.412, 6.667], [1.375, 8.033, 5.663], [1.345, 3.771, 15.907], [6.578, 6.661, 10.254], [6.84, 10.222, 13.223], [8.824, 4.387, 7.485], [4.722, 5.852, 12.0], [8.801, 2.672, 12.444], [7.292, 1.156, 8.309], [0.591, 5.396, 10.685], [5.41, 6.345, 6.173], [3.993, 7.209, 9.984], [6.736, 7.254, 5.864], [0.218, 10.408, 10.254], [0.376, 8.959, 7.915], [8.032, 5.595, 8.165], [9.531, 3.603, 8.725], [0.558, 3.048, 8.747], [3.46, 4.846, 8.746], [6.916, 9.828, 6.463], [7.688, 3.856, 12.501], [8.596, 1.637, 11.136], [0.179, 8.973, 6.316], [4.008, 6.889, 5.479], [3.392, 2.081, 8.767], [5.607, 4.732, 5.85], [0.961, 4.024, 11.405], [7.649, 8.38, 6.655], [3.836, 6.4, 8.623], [9.908, 4.815, 6.344], [5.872, 1.86, 6.2], [2.888, 3.321, 15.912], [5.21, 6.528, 7.772], [1.079, 7.959, 10.238], [5.451, 5.015, 16.091], [7.77, 8.082, 8.265], [5.225, 7.126, 11.034], [9.129, 6.981, 10.28], [9.162, 8.438, 6.017], [3.307, 0.58, 8.145], [7.879, 6.822, 9.266], [3.846, 4.703, 15.638], [10.286, 3.469, 12.425], [0.934, 4.253, 6.239], [2.399, 4.267, 12.168], [4.21, 3.451, 9.031], [7.354, 0.75, 9.93], [3.342, 2.212, 14.823], [1.004, 9.352, 9.372], [4.516, 1.981, 13.76], [0.987, 2.714, 5.617], [4.506, 3.564, 10.612], [1.383, 4.032, 7.768], [1.86, 5.415, 5.606], [4.829, 0.07, 7.893], [1.14, 2.928, 10.239], [8.064, 9.874, 10.289], [2.594, 0.757, 6.69], [7.766, 3.491, 6.685], [8.662, 1.873, 13.843], [0.278, 0.039, 5.81], [2.464, 6.873, 6.076], [4.321, 0.743, 12.828], [0.528, 1.597, 7.999], [0.095, 6.922, 11.007], [1.073, 1.298, 6.469], [7.615, 0.123, 19.679], [9.739, 9.743, 12.879], [1.112, 3.612, 18.098], [2.481, 8.721, 23.1], [1.01, 8.724, 21.707], [1.255, 6.987, 15.249], [8.981, 8.732, 21.499], [2.483, 1.719, 23.099], [0.974, 6.897, 18.354], [10.47, 8.571, 17.988], [2.277, 6.984, 19.856], [1.335, 10.472, 23.521], [2.45, 0.09, 18.617], [2.482, 5.217, 23.098], [10.398, 3.47, 21.984], [8.928, 7.517, 14.851], [7.735, 5.222, 23.084], [3.78, 6.97, 23.47], [5.145, 6.971, 21.994], [3.677, 1.647, 19.244], [3.778, 10.47, 23.475], [4.616, 10.454, 19.97], [0.128, 7.052, 12.615], [2.393, 5.405, 17.814], [8.982, 1.721, 21.502], [7.484, 8.332, 18.231], [1.013, 5.22, 21.701], [5.142, 10.471, 21.997], [3.516, 5.254, 19.505], [5.136, 8.847, 17.983], [9.903, 6.937, 19.826], [0.214, 1.866, 17.859], [3.727, 8.725, 21.514], [2.556, 8.085, 17.544], [7.181, 5.817, 18.799], [3.031, 2.66, 17.393], [6.356, 5.176, 14.749], [6.257, 8.722, 21.701], [5.146, 3.47, 21.994], [0.595, 10.388, 17.378], [4.979, 3.638, 19.714], [6.259, 1.719, 21.708], [10.253, 5.22, 17.866], [10.4, 6.971, 21.983], [3.566, 8.82, 19.262], [9.032, 6.974, 23.452], [6.589, 10.469, 23.519], [7.734, 8.722, 23.086], [8.985, 5.223, 21.499], [8.835, 5.066, 19.385], [1.335, 3.471, 23.521], [9.03, 10.474, 23.462], [3.731, 1.718, 21.514], [10.213, 3.45, 19.834], [10.437, 8.487, 14.209], [4.18, 7.826, 14.755], [7.736, 1.72, 23.09], [10.397, 10.474, 21.987], [3.779, 3.467, 23.47], [6.638, 10.274, 17.857], [8.991, 8.97, 19.369], [6.259, 5.222, 21.7], [6.59, 3.475, 23.515], [1.337, 6.968, 23.515], [2.421, 3.472, 19.66], [9.03, 3.473, 23.455], [3.096, 6.941, 15.94], [3.731, 5.217, 21.514], [9.138, 1.563, 19.32], [1.013, 1.722, 21.705], [6.591, 6.973, 23.514], [10.343, 10.477, 19.925], [6.061, 2.183, 14.371], [4.876, 6.929, 19.716], [5.249, 6.389, 16.929], [4.71, 3.548, 13.075], [7.843, 3.157, 18.983], [7.338, 0.841, 14.43], [0.636, 9.924, 15.538], [6.423, 3.832, 13.651], [8.996, 0.108, 17.752], [6.973, 10.496, 15.924], [10.166, 5.307, 14.66], [6.55, 8.134, 14.482], [6.104, 7.182, 18.357], [6.18, 3.139, 18.49], [5.99, 3.818, 16.939], [5.584, 10.255, 12.023], [5.504, 1.514, 18.211], [5.373, 8.491, 11.842], [9.397, 10.346, 11.325]]}, "structure_after_r2SCAN": {"cell_angstrom": [10.5, 10.5, 29.0], "elements": "O O Si O Si O Si O O O O Si O Si O O Si O O O O O O Si O O O O Si O O O Si Si Si O O Si O O Si O Si O O Si Si O O Si O Si Si O Si Si O O O O O O O O O O O Si O O Si Si O O Hf Hf O O O Hf Hf O O O O Hf Hf O Hf O Hf Hf O O O O O O O Hf Hf O O O O O O O O O Hf Hf O O O Hf Hf O O Hf O Hf O O O O Hf O Hf Hf O Hf Hf O O O O O Hf O Hf O O O O O O O O Al O Al O O Sr Sr Al Al O Al O O Al", "tags": "0000110011101101010100000011000010000101101100111010111101000110010010101112212211121221222121112122111121111221121212222122211122211222121212211111111111111111111", "positions_angstrom": [[2.664, 7.051, 7.696], [5.564, 3.476, 8.167], [6.219, 0.589, 7.197], [2.446, 10.055, 9.107], [4.002, 4.429, 11.842], [5.942, 0.871, 10.619], [6.163, 3.412, 6.667], [1.375, 8.033, 5.663], [1.409, 3.803, 15.777], [6.586, 6.65, 10.241], [6.9, 10.263, 13.115], [8.824, 4.387, 7.485], [4.743, 5.859, 11.982], [8.823, 2.703, 12.361], [7.292, 1.156, 8.309], [0.63, 5.409, 10.618], [5.41, 6.345, 6.173], [3.994, 7.216, 9.979], [6.736, 7.254, 5.864], [0.201, 10.4, 10.249], [0.376, 8.959, 7.915], [8.032, 5.595, 8.165], [9.531, 3.603, 8.725], [0.558, 3.048, 8.747], [3.46, 4.846, 8.746], [6.916, 9.828, 6.463], [7.688, 3.86, 12.375], [8.608, 1.645, 11.076], [0.179, 8.973, 6.316], [4.008, 6.889, 5.479], [3.392, 2.081, 8.767], [5.607, 4.732, 5.85], [0.986, 4.05, 11.367], [7.649, 8.38, 6.655], [3.836, 6.4, 8.623], [9.908, 4.815, 6.344], [5.872, 1.86, 6.2], [2.949, 3.356, 15.793], [5.21, 6.528, 7.772], [1.093, 7.967, 10.223], [5.513, 5.046, 15.958], [7.77, 8.082, 8.265], [5.237, 7.132, 11.013], [9.135, 6.98, 10.276], [9.162, 8.438, 6.017], [3.307, 0.58, 8.145], [7.886, 6.82, 9.258], [3.913, 4.724, 15.504], [10.293, 3.517, 12.37], [0.934, 4.253, 6.239], [2.41, 4.298, 12.15], [4.21, 3.451, 9.031], [7.367, 0.768, 9.922], [3.381, 2.204, 14.747], [1.003, 9.36, 9.364], [4.56, 1.97, 13.692], [0.987, 2.714, 5.617], [4.512, 3.562, 10.606], [1.383, 4.032, 7.768], [1.86, 5.415, 5.606], [4.829, 0.07, 7.893], [1.162, 2.929, 10.229], [8.034, 9.87, 10.286], [2.594, 0.757, 6.69], [7.766, 3.491, 6.685], [8.702, 1.933, 13.778], [0.278, 0.039, 5.81], [2.464, 6.873, 6.076], [4.344, 0.726, 12.778], [0.528, 1.597, 7.999], [0.114, 6.919, 10.97], [1.073, 1.298, 6.469], [7.692, 0.165, 19.546], [9.721, 9.734, 12.862], [1.168, 3.655, 17.973], [2.547, 8.769, 22.947], [1.076, 8.772, 21.553], [1.301, 6.986, 15.206], [9.047, 8.78, 21.346], [2.548, 1.767, 22.946], [1.038, 6.946, 18.182], [10.565, 8.64, 17.868], [2.33, 7.017, 19.703], [1.401, 10.52, 23.367], [2.531, 0.145, 18.459], [2.548, 5.265, 22.944], [10.464, 3.518, 21.831], [8.998, 7.527, 14.828], [7.801, 5.27, 22.931], [3.846, 7.018, 23.316], [5.21, 7.019, 21.841], [3.754, 1.69, 19.099], [3.844, 10.518, 23.322], [4.688, 10.496, 19.813], [0.16, 7.031, 12.579], [2.461, 5.443, 17.672], [9.047, 1.769, 21.349], [7.556, 8.368, 18.108], [1.079, 5.268, 21.548], [5.208, 10.519, 21.843], [3.579, 5.3, 19.357], [5.211, 8.867, 17.845], [9.971, 6.975, 19.666], [0.258, 1.923, 17.689], [3.793, 8.773, 21.361], [2.641, 8.131, 17.41], [7.245, 5.856, 18.644], [3.11, 2.723, 17.281], [6.413, 5.21, 14.617], [6.323, 8.77, 21.547], [5.212, 3.518, 21.84], [0.68, 10.448, 17.25], [5.054, 3.688, 19.562], [6.325, 1.767, 21.554], [10.304, 5.258, 17.697], [10.466, 7.019, 21.829], [3.639, 8.862, 19.11], [9.098, 7.022, 23.299], [6.655, 10.517, 23.365], [7.8, 8.77, 22.932], [9.051, 5.271, 21.346], [8.9, 5.117, 19.228], [1.4, 3.519, 23.367], [9.096, 10.522, 23.309], [3.797, 1.766, 21.36], [10.286, 3.503, 19.684], [10.498, 8.481, 14.149], [4.256, 7.875, 14.642], [7.802, 1.768, 22.937], [10.462, 10.522, 21.834], [3.845, 3.515, 23.316], [6.705, 10.305, 17.736], [9.067, 9.014, 19.22], [6.325, 5.27, 21.546], [6.656, 3.523, 23.362], [1.403, 7.016, 23.362], [2.484, 3.531, 19.533], [9.096, 3.521, 23.302], [3.179, 6.98, 15.817], [3.797, 5.265, 21.36], [9.201, 1.609, 19.169], [1.079, 1.77, 21.552], [6.657, 7.021, 23.36], [10.419, 10.537, 19.774], [6.106, 2.189, 14.288], [4.947, 6.971, 19.575], [5.288, 6.405, 16.813], [4.728, 3.546, 13.032], [7.919, 3.206, 18.826], [7.398, 0.862, 14.331], [0.733, 9.935, 15.433], [6.454, 3.838, 13.551], [9.048, 0.146, 17.618], [7.031, 10.505, 15.806], [10.178, 5.31, 14.652], [6.636, 8.168, 14.356], [6.17, 7.222, 18.216], [6.254, 3.184, 18.346], [6.078, 3.85, 16.788], [5.61, 10.266, 11.96], [5.588, 1.563, 18.078], [5.407, 8.502, 11.803], [9.374, 10.331, 11.307]]}, "run_times": ["melt and quench of 2 cells with the learned potential PET-MAD, 64 runs (163 atoms): 3,071 to 5,896 s each on 4 vCPUs (AMD EPYC, Intel Xeon).", "r²SCAN relaxation, 128 runs (163 atoms): 116 to 960 s each on 16 vCPUs (AMD EPYC, Intel Xeon).", "HSE06 single point, 4 runs (163 atoms): 497 to 855 s each on 16 vCPUs (AMD EPYC, Intel Xeon)."]}